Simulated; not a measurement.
{"formula": "Hf15SiO32", "space_group": "P1", "property": "band gap", "method": {"name": "HSE06, without phonons or spin–orbit coupling, but for the values that name the coupling", "program": "dft", "known_error": "In our tests on crystals other than halides to which it gave 4 to 6 eV, HSE06 missed 14 measured band gaps by 0.4 eV on average, nearly always too narrow, and 28 edges of absorption by as much, either way."}, "notes": ["Whether the gap is direct is left open, since the calculated cell is nearly 4 copies of a smaller one, whose bands it folds together.", "The change that spin–orbit coupling makes to the gap is from HSE06 made self-consistent with it."], "structure": {"cell": {"a": 7.356, "b": 7.421, "c": 10.188, "alpha": 84.07, "beta": 82.78, "gamma": 87.62}, "sites": [["Hf", "1a", 0, 0, 0], ["Hf", "1a", -0.0006, 0.0098, 0.5007], ["Hf", "1a", 0.1646, 0.2599, 0.2255], ["Hf", "1a", 0.2062, 0.7185, 0.2236], ["Hf", "1a", 0.2141, 0.7154, 0.7201], ["Hf", "1a", 0.4454, 0.0586, 0.5087], ["Hf", "1a", 0.4576, 0.0509, 0.9974], ["Hf", "1a", 0.4913, 0.5154, 0.4988], ["Hf", "1a", 0.5007, 0.5086, 0.0012], ["Hf", "1a", 0.6674, 0.7605, 0.7286], ["Hf", "1a", 0.6682, 0.7609, 0.2277], ["Hf", "1a", 0.7041, 0.2176, 0.229], ["Hf", "1a", 0.7268, 0.2248, 0.7305], ["Hf", "1a", 0.962, 0.5488, 0.5027], ["Hf", "1a", 0.962, 0.5395, 0.9955], ["Si", "1a", 0.1577, 0.2461, 0.7464], ["O", "1a", 0.0075, 0.2843, 0.609], ["O", "1a", 0.049, 0.8039, 0.3862], ["O", "1a", 0.0609, 0.7846, 0.8911], ["O", "1a", 0.1051, 0.4745, 0.3293], ["O", "1a", 0.1157, 0.4488, 0.814], ["O", "1a", 0.1955, 0.9807, 0.6357], ["O", "1a", 0.1987, 0.9925, 0.1304], ["O", "1a", 0.2229, 0.5163, 0.084], ["O", "1a", 0.2234, 0.5736, 0.5607], ["O", "1a", 0.2428, 0.1093, 0.3911], ["O", "1a", 0.2459, 0.1166, 0.8811], ["O", "1a", 0.3737, 0.2655, 0.6462], ["O", "1a", 0.4224, 0.6547, 0.3251], ["O", "1a", 0.4227, 0.6527, 0.8322], ["O", "1a", 0.4414, 0.2481, 0.1382], ["O", "1a", 0.4709, 0.7755, 0.0837], ["O", "1a", 0.4828, 0.7824, 0.5898], ["O", "1a", 0.5519, 0.2968, 0.3998], ["O", "1a", 0.5676, 0.2931, 0.8959], ["O", "1a", 0.6005, 0.975, 0.3344], ["O", "1a", 0.6185, 0.974, 0.8332], ["O", "1a", 0.6974, 0.4808, 0.6335], ["O", "1a", 0.7011, 0.4907, 0.1359], ["O", "1a", 0.7207, 0.0497, 0.5872], ["O", "1a", 0.7249, 0.0194, 0.0874], ["O", "1a", 0.7443, 0.613, 0.3932], ["O", "1a", 0.7503, 0.6016, 0.889], ["O", "1a", 0.9171, 0.167, 0.3364], ["O", "1a", 0.9313, 0.7555, 0.635], ["O", "1a", 0.9439, 0.152, 0.8278], ["O", "1a", 0.943, 0.7442, 0.133], ["O", "1a", 0.9701, 0.2688, 0.086]], "relaxed_in": "r²SCAN", "starting_structure": "a calculated one from the Open Quantum Materials Database"}, "values": {"band_gap_eV": 5.8, "gap_type": null, "least_direct_gap_eV": null, "band_gap_with_spin_orbit_eV": 5.8}, "ground_state": {"method": "r²SCAN", "program": "dft", "energy_above_hull_meV_per_atom": 52, "band_gap_eV": 4.7, "band_gap_with_spin_orbit_eV": 4.69, "magnetic_order": "none"}, "run_times": {"this_property": ["HSE06 single point with band energies (48 atoms, 12 k-points, bands at 6 k-points): 1.9 min on 32 vCPUs (AMD EPYC).", "HSE06 single point (48 atoms, 8 k-points): 40 s on 16 vCPUs (AMD EPYC 9R45).", "HSE06+SOC single point (48 atoms, 8 k-points): 6.5 min on 32 vCPUs (AMD EPYC).", "Together these used 4.6 vCPU-hours."]}}